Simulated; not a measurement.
{"formula": "LaGeBO5", "space_group": "P3_1", "property": "second-order optical susceptibility", "method": {"name": "r²SCAN perturbation theory to third order, for the electrons at low frequency with the ions held", "program": "The DFT code, with our own scripts for the figures over directions", "known_error": "In our tests on 17 crystals with gaps over 1.5 eV in r²SCAN, a main entry was typically 15% from the one measured with infrared light and at worst 3 times it, in NaNO₂, and small entries were far rougher."}, "notes": ["The response has local fields but no excitons, and keeps r²SCAN's own gap, which is about 4.9 eV on its k-mesh, though a mesh can miss the band edges.", "d is half of χ⁽²⁾, in Voigt's notation with x along a and z along c. Symmetry, and Kleinman's at low frequency, gives the entries that aren't listed, and all change sign in the inverted crystal.", "A powder's d is Kurtz and Perry's root mean square over orientations, which ignores phase matching. The largest d is a size, without its sign.", "Miller's ratio is the powder's d over the cube of the mean linear susceptibility.", "The remaining notes are on the crystal's structure and ground state.", "The gap in r²SCAN is typically 20 to 30% too narrow, by our tests."], "structure": {"cell": {"a": 7.016, "c": 6.866}, "sites": [["La", "3a", 0.0017, 0.412, 0], ["Ge", "3a", 0.4207, 0.006, 0.167], ["B", "3a", 0.0144, 0.8992, 0.9736], ["O", "3a", 0.0137, 0.0571, 0.11], ["O", "3a", 0.1394, 0.6126, 0.6728], ["O", "3a", 0.1549, 0.3479, 0.3452], ["O", "3a", 0.3266, 0.1419, 0.3257], ["O", "3a", 0.5478, 0.3897, 0.6564]], "relaxed_in": "r²SCAN", "starting_structure": "a measured one from the Crystallography Open Database"}, "values": {"powder_d_pm_per_V": 0.92, "largest_d_with_pump_and_harmonic_polarised_alike_pm_per_V": 1.34, "light_polarised_for_that_d": "at θ = 72° from z and φ = −9° from x", "d_pm_per_V": {"d11": 0.94, "d33": -0.92, "d31": 0.55, "d22": 0.49}, "refractive_indices_for_light_polarised": {"across c": 1.848, "along c": 1.879}, "miller_ratio_pm_per_V": 0.062}, "measured": ["Measured on LaBGeO5 (phase not stated): refractive index 1.8504 (single crystal, at 404.7 nm, in the basal plane, 296 K, undoped).", "Measured on LaBGeO5 (phase not stated): refractive index 1.8558 (single crystal, at 632.8 nm, along c, 296 K, undoped).", "Measured on LaBGeO5 (phase not stated): refractive index 1.8201 (single crystal, at 589.3 nm, in the basal plane, 296 K, undoped).", "Measured on LaBGeO5 (phase not stated): refractive index 1.8596 (single crystal, at 589.3 nm, along c, 296 K, undoped)."], "ground_state": {"method": "r²SCAN", "program": "dft", "energy_above_hull_meV_per_atom": 0, "magnetic_order": "none"}, "run_times": {"this_property": ["r²SCAN DFPT Raman tensors and χ⁽²⁾ with their ground state (24 atoms, 3×3×3 k-mesh, further k-points of its own for the field's response): 86 s on 16 vCPUs (AMD EPYC)."]}}